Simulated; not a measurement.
{"formula": "Y5RuPd2", "space_group": "Pbam", "property": "orbital make-up of the electronic states", "method": {"name": "r²SCAN, with Löwdin's projections of the states", "program": "our DFT code", "known_error": "In our tests on 61 crystals, our DFT code and VASP agreed within 0.05 eV on a centre and 1 point on a share nine times in ten, but another choice of orbitals often changes a share by 10 to 60% of itself, and typically moves a centre by 0.1 eV, or by 0.3 for an early metal's d and 0.7 for a metal's p."}, "notes": ["Our DFT code projects the states on free atoms' orbitals, made orthogonal by Löwdin's method, and our own script averages over energy, so counts and shares are approximate.", "A shell's centre is the mean energy of the middle 80% of its filled states, over all its element's atoms, and its marks are the means around their 10% and 90% points. Its count includes its share of the bonds, so a formally empty shell has one too.", "Energies are from the Fermi level, and states are counted down to −12 eV, or −17 for Y 4d. A shell may have gaps between its marks, so its centre is a mean and needn't be a level. Weight in a distant band can pull a mark far out, and the centre too.", "Densities of states are of both spins, and are converged to about 5%, except beside narrow peaks and in dips. Those at the Fermi level are averaged over about 0.1 eV, so beside a steep edge they take in its tail.", "The rest of the states lies in shells that aren't named, such as most elements' outer s, or in no orbital, as between the atoms. Most metals' empty p shells aren't projected on, so their neighbours' counts and shares take in part of that weight.", "The d shell of Y is wide enough to take in part of the neighbours' states, so its weight in the filled states and at the Fermi level can be too high."], "structure": {"cell": {"a": 7.814, "b": 11.911, "c": 4.251}, "sites": [["Y", "2a", 0, 0, 0], ["Y", "4g", 0.1602, 0.301, 0], ["Y", "4h", 0.1778, 0.586, 0.5], ["Ru", "2c", 0, 0.5, 0], ["Pd", "4h", 0.0489, 0.8307, 0.5]], "relaxed_in": "r²SCAN", "starting_structure": "a calculated one from the Alexandria database"}, "values": {"filled_shells": {"Y 4d": {"electrons_per_atom": 1.9, "centre_eV": -1.92, "lower_mark_eV": -3.6, "upper_mark_eV": -0.2}, "Ru 4d": {"electrons_per_atom": 7.6, "centre_eV": -2.14, "lower_mark_eV": -2.8, "upper_mark_eV": -1.5}, "Pd 4d": {"electrons_per_atom": 9.3, "centre_eV": -3.41, "lower_mark_eV": -3.8, "upper_mark_eV": -2.7}}, "states_at_the_fermi_level_per_eV_per_atom": 0.59, "mean_states_per_eV_per_atom_in_ranges_from_the_fermi_level": {"−1.5 to 0 eV": 0.54, "−0.3 to 0 eV": 0.74, "0 to 0.3 eV": 0.69, "0 to 1.5 eV": 1.02}, "shares_at_the_fermi_level_percent": {"Y 4d": 72, "Pd 4d": 4, "Ru 4d": 3, "the rest": 22}, "states_at_the_fermi_level_per_eV_per_atom_of_its_element": {"Y 4d": 0.68, "Ru 4d": 0.12, "Pd 4d": 0.091}}, "ground_state": {"method": "r²SCAN", "program": "our DFT code", "energy_above_hull_meV_per_atom": 29, "magnetic_order": "none"}, "notes_on_the_results": {"notes": ["Within 1.5 eV of the Fermi level the density of states, per eV and atom and averaged over about 0.1 eV, is highest (1.32) at +0.65 eV. Within 1.5 eV of the Fermi level it is lowest (0.24) at −0.65 eV."]}, "run_times": {"this_property": ["Our DFT code, r²SCAN single point with density of states (16 atoms, 120 k-points, 864-point k-mesh for the density of states): 47 s on 16 vCPUs (AMD EPYC)."]}}